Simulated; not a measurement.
{"formula": "CuCrHfS4", "space_group": "P2/m", "property": "effective masses", "method": {"name": "r²SCAN without spin–orbit coupling or phonons, as the bare bands' conductivity masses, averaged over each edge's carriers at 300 K", "program": "The DFT code and BoltzTraP2 26.3.1", "known_error": "We have no test on magnets, whose masses depend strongly on the functional."}, "notes": ["A carrier's mass is the harmonic mean over directions.", "The distance to the next band is the least at one k-point, among the states within 0.1 eV of the edge.", "The moments are held in their order, which a real crystal may have lost at 300 K. Another order, even of nearly the same energy, can halve or double a heavy mass.", "The remaining notes are on the crystal's structure and ground state.", "r²SCAN can choose the wrong magnetic order, or give one to a crystal that really has none."], "caution": "Some of these results are doubtful; see the notes after them.", "values": {"electron_mass_mₑ": 0.49, "electron_masses_by_direction_mₑ": {"along b": 0.26, "along [101]": 0.45, "along [10−1]": 23}, "electron_density_of_states_mass_mₑ": 1.3, "effective_density_of_conduction_states_at_300_K_per_cm3": 3.9e+19, "distance_to_the_next_conduction_band_of_its_spin_eV": 0.1, "hole_mass_mₑ": 0.4, "hole_masses_by_direction_mₑ": {"at 4° from [101]": 0.18, "at 6° from [10−1]": 1.1, "along b": 1.1}, "hole_density_of_states_mass_mₑ": 0.55, "effective_density_of_valence_states_at_300_K_per_cm3": 1e+19, "distance_to_the_next_valence_band_of_its_spin_eV": 0.0}, "structure": {"cell": {"a": 5.864, "b": 3.559, "c": 6.082, "beta": 91.62}, "sites": [["Cu", "1a", 0, 0, 0], ["Cr", "1d", 0.5, 0, 0], ["Hf", "1h", 0.5, 0.5, 0.5], ["S", "2m", 0.2542, 0, 0.3174], ["S", "2n", 0.2598, 0.5, 0.8403]], "relaxed_in": "r²SCAN", "starting_structure": "a calculated one from the Materials Project"}, "ground_state": {"method": "r²SCAN", "program": "dft", "energy_above_hull_meV_per_atom": 81, "magnetic_order": "antiferromagnetic"}, "notes_on_the_results": {"notes": ["The gap of these bands, 0.49 eV, is well under HSE06's, 1.10, but HSE06 can overstate the gaps of such compounds, so either may be the nearer.", "The real crystal may be a metal, without these band edges.", "The magnetic cell is twice as large as the crystal's primitive cell. That folds the bands, so the next band can be the same one, brought from another wavevector.", "The remaining notes are on the crystal's structure and ground state.", "The crystal lies 81 meV per atom above another structure of this formula, one from the Materials Project in space group Imma.", "Without a U, the gap in r²SCAN of a compound with moments on an open d shell can be several times too narrow."]}, "run_times": {"this_property": ["r²SCAN single point with band energies, 7 runs (14 atoms, 168 k-points, spin-polarised): from 17 s (bands at 1 k-point) to 39 s (bands at 262 k-points) on 16 vCPUs (AMD EPYC), summing to 3.2 min.", "BoltzTraP2, band interpolation and Boltzmann transport (14 atoms, 10 bands, 701 irreducible k-points): 34 s on 4 vCPUs (AMD EPYC).", "Together these used 54 vCPU-minutes."]}}